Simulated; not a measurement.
{"formula": "Ti2MoSi6", "space_group": "C222", "property": "electric field gradients and quadrupole couplings", "method": {"name": "r²SCAN", "program": "dft", "known_error": "In our tests on 74 crystals, 83 quadrupole couplings of various elements lay typically 10% from the measured ones, and within 25% four times in five, though small ones can be far off."}, "notes": ["The gradients are for atoms at rest. Vzz is the tensor's principal value of largest size. A coupling is the size of eQVzz/h, for the isotope's tabulated quadrupole moment Q (Stone, IAEA, INDC(NDS)-0833, 2021). A site's number counts its element's sites in the structure's order."], "caution": "Some of these results are doubtful; see the notes after them.", "values": {"sites": {"Ti": {"Vzz_1e21_V_per_m2": -1.89, "asymmetry": 0.84, "Vzz_axis": "at 59° to its shortest bond (to Si)", "isotope": "49Ti", "quadrupole_coupling_size_MHz": 11.3, "highest_NQR_line_MHz": 2.23}, "Mo": {"Vzz_1e21_V_per_m2": 2.33, "asymmetry": 0.09, "isotope": "95Mo", "quadrupole_coupling_size_MHz": 1.24, "highest_NQR_line_MHz": 0.371}, "Si1": {"Vzz_1e21_V_per_m2": -3.17, "asymmetry": 0.22}, "Si2": {"Vzz_1e21_V_per_m2": -1.94, "asymmetry": 0.62}}}, "structure": {"cell": {"a": 4.684, "b": 8.126, "c": 6.483}, "sites": [["Ti", "4k", 0.25, 0.25, 0.6661], ["Mo", "2a", 0, 0, 0], ["Si", "4g", 0, 0.3343, 0], ["Si", "8l", 0.2361, 0.4203, 0.3326]], "relaxed_in": "r²SCAN", "starting_structure": "a calculated one from the Materials Project"}, "ground_state": {"method": "r²SCAN", "program": "dft", "energy_above_hull_meV_per_atom": 12, "magnetic_order": "none"}, "notes_on_the_results": {"notes": ["At Mo, Si1 and Si2, a coarser mesh of k-points may change the gradient by up to a quarter, or by 0.04 × 10²¹ V/m² where it is small.", "Where the asymmetry is near 1, Vzz's sign and axis say little."]}, "run_times": {"this_property": ["r²SCAN single point with electric field gradients, 2 runs (9 atoms): 15 s (1,764 k-points) and 23 s (3,300 k-points) on 16 vCPUs (AMD EPYC)."]}}